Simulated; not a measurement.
{"formula": "YB6", "space_group": "Pm-3m", "property": "lattice thermal conductivity", "of": {"temperature_K": 300}, "method": {"name": "the phonons' Boltzmann equation with three-phonon, four-phonon and isotope scattering but none by electrons, and wave-like tunnelling between branches, on forces from r²SCAN", "program": "The DFT code, phono3py 4.13 and FourPhonon 1.3, with our own scripts for the force constants", "known_error": "In our tests near 300 K, some in PBEsol, crystals that were too anharmonic for this method or had imaginary modes came out at 0.3 to 4 times the measured value."}, "notes": ["In r²SCAN the crystal has no gap, or one of under 0.1 eV. Heat that electrons carry, which is most of a good metal's, is left out, and so is their scattering of phonons. In our test, InAs, InSb and black phosphorus, whose calculated gaps are under 0.1 eV, came within 13% of their measured conductivities. Cu, TiC and θ-TaN came within 15% of the lattice's part in published calculations that have that scattering, but W was 4 times as high. Al was about 2 to 3.5 times as high as published even without it.", "The supercells' electrons are smeared by 0.2 eV, which weakens any anomaly that comes from the Fermi surface.", "Wavevectors q are in the reciprocal axes of the conventional cell."], "caution": "Some of these results are doubtful; see the notes after them.", "structure": {"cell": {"a": 4.089}, "sites": [["Y", "1a", 0, 0, 0], ["B", "6f", 0.1989, 0.5, 0.5]], "relaxed_in": "r²SCAN", "starting_structure": "a calculated one from the Materials Project"}, "values": {"conductivity_W_per_m_K": null}, "ground_state": {"method": "r²SCAN", "program": "dft", "energy_above_hull_meV_per_atom": 13, "magnetic_order": "none"}, "notes_on_the_results": {"notes": ["The conductivity isn't settled, since the calculation gives its phonons a mean width of 9.1% of their frequencies, which is too wide for the method, whose limit is 8%. That width may be the method's error, since the crystal has stiff bonds, with phonons up to 1345 cm⁻¹, and where such bonds swing, as in a molecular ion, this method can overstate four-phonon scattering. Without four-phonon scattering, whose calculated rates are unsure once they are so high, the mean width would be 1.2%. The fitted force constants give no imaginary phonon.", "The solution itself came to 9.70 W/(m K), as a mean over directions. That and the figures below may be far off, and count as no values. In our tests, crystals that were too anharmonic mostly came out at 0.4 to 0.9 times their measured conductivities, but CuI at 4 times. The force constants were fitted to the forces in 70 randomly displaced supercells, without the long-range forces of Born charges, which need a gap.", "The heat capacity is 2.31 MJ/(m³ K). In displacements as large as classical thermal motion's, the cubic forces are 14% of the harmonic ones. The strongest bonds set that figure, which says little of a loosely held atom. Over all the modes, most of which carry little heat, the phonons' widths are on average 9.1% of their frequencies, and would be 1.2% without four-phonon scattering. Four-phonon collisions make 16% of the scattering of those that carry the heat.", "Half of the heat is carried by phonons below 388 cm⁻¹, and nine tenths below 530, in a spectrum that reaches 1345 and whose widest gap runs from 989 to 1185. Half is carried by free paths of over 5.9 nm, in modes that hold 9.3% of the heat capacity. Half is carried by phonons that are faster than 6.6 km/s, and half by those that live longer than 1.0 ps. These medians follow whichever modes still carry the heat, so more scattering can raise them.", "By frequency, 34% of the heat is carried below 300 cm⁻¹, and from there, in steps of 100 cm⁻¹, the shares are 26, 23 and 14%, with 3% above 600. By branch, counted from the lowest at each wavevector, the first 6 carry 1, 0, 0, 13, 16 and 23%, and the other 15 together 46%.", "These are the 8 modes with the largest shares of the heat on this mesh of 1,331 wavevectors, each with its number of equivalent wavevectors, its frequency, speed and lifetime, and their joint share: branch 7 at q = (5/11, 4/11, 3/11), ×48, 467 cm⁻¹, 10 km/s, 1.7 ps, 3.0%; branch 7 at q = (5/11, 5/11, 2/11), ×24, 391 cm⁻¹, 8.3 km/s, 3.2 ps, 2.1%; branch 7 at q = (5/11, 5/11, 3/11), ×24, 468 cm⁻¹, 11 km/s, 1.8 ps, 1.9%; branch 7 at q = (5/11, 3/11, 2/11), ×48, 396 cm⁻¹, 6.3 km/s, 2.0 ps, 1.6%; branch 6 at q = (5/11, 3/11, 0), ×24, 396 cm⁻¹, 9.2 km/s, 1.7 ps, 1.5%; branch 7 at q = (5/11, 3/11, 3/11), ×24, 442 cm⁻¹, 9.6 km/s, 1.7 ps, 1.4%; branch 6 at q = (2/11, 1/11, 1/11), ×24, 259 cm⁻¹, 12 km/s, 0.72 ps, 1.3%; branch 5 at q = (5/11, 4/11, 1/11), ×48, 281 cm⁻¹, 7.3 km/s, 1.0 ps, 1.3%. The modes nearest Γ also stand for the longer waves that the mesh misses, so their shares, and those of the lowest frequencies, depend on the mesh. The four-phonon rates are sampled at random, so the lifetime and share of a mode that is scattered mostly that way can be far off.", "It would be 90% higher without four-phonon scattering, 14% higher with one isotope of each element, and 2% lower by relaxation times, which treat every collision as resisting the flow. The rise without four-phonon scattering is more than those collisions' share suggests, partly since it rests on modes with little other scattering, which are sampled coarsely. Tunnelling between modes gives 6% of it, or 0.55 W/(m K), which is left out of the shares of the heat above. Tunnelling isn't calculated again for any figure in grains, with one isotope or without four-phonon scattering. In grains of 100 nm, whose walls scatter every phonon, it is 9.06 W/(m K), or 93% as much.", "At 300 K its phonons are strongly damped. Heat then also shifts their frequencies, which is left out, and can change the value by a third or more. The widths and the four-phonon share may be too high, and the conductivity too low, since the crystal has stiff bonds, with phonons up to 1345 cm⁻¹, and where such bonds swing, as in a molecular ion, this method can overstate four-phonon scattering.", "In its harmonic spectrum, by frozen waves, a mode at Γ or on the zone's boundary is too soft, beside the calculation's noise, to be sure of its frequency or that it's real."]}, "run_times": {"this_property": ["Drawing of randomly displaced supercells: 1 s on 4 vCPUs (AMD EPYC).", "r²SCAN single point, 74 runs: from 3 s (21 atoms, 90 k-points) to 22 s (35 atoms, 120 k-points) on 16 vCPUs, summing to 9.4 min.", "phono3py and FourPhonon, phonon Boltzmann transport with three-phonon scattering and randomly sampled four-phonon processes, after a fit of force constants to given forces (7 atoms, 1,331 three-phonon q-points): 51 s on 16 vCPUs (AMD EPYC).", "Together these used 2.7 vCPU-hours."]}}